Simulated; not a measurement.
{"formula": "NaNd2RuO6", "space_group": "P2_1/c", "property": "lattice thermal conductivity", "of": {"temperature_K": 600}, "method": {"name": "the phonons' Boltzmann equation with three-phonon, four-phonon and isotope scattering but none by spins, and wave-like tunnelling between branches, on forces from r²SCAN", "program": "Our DFT code, phono3py 4.13 and FourPhonon 1.3, with our own scripts for the force constants", "known_error": "In our test of r²SCAN near 300 K on 7 crystals with such strongly damped phonons, it was typically a factor of 1.4 from the measured value, and mostly too low. None of those was a metal or a magnet, or held hydrogen."}, "notes": ["The conductivity is a mean over directions, for the perfect lattice as it is at 0 K, whether or not that survives to this temperature.", "The force constants were fitted to the forces in 70 randomly displaced supercells, with Born charges found by perturbation theory in our DFT code with PBEsol+U, on the crystal as relaxed in that, with a U of 3.5 eV on Ru.", "The forces are those of the antiferromagnetic state that was calculated, at 0 K. Heat that the spins carry is left out, and so is their scattering of phonons. That scattering would lower the lattice's part, above all where the spins are disordered. In our test at 300 K, MnF₂, MnO and MnTe, and NiO and Fe₂O₃ with a U, came out at 0.7 to 1.4 times their measured conductivities, but Cr₂O₃ at 3.4 times.", "The strongest bonds set the cubic forces' share, which says little of a loosely held atom.", "The carriers' medians are weighted by the heat that each mode carries, and that of the free path needn't be the product of the other two. These medians follow whichever modes still carry the heat, so more scattering can raise them.", "Branches are counted from the lowest at each wavevector.", "The phonons' mesh has 315 wavevectors, and a listed mode's share of the heat is that of all its equivalent wavevectors together. The modes nearest Γ also stand for the longer waves that the mesh misses, so their shares, and those of the lowest frequencies, depend on the mesh.", "Tunnelling between branches is in the conductivity, and is left out of the shares of the heat and of the medians.", "The 4f levels of Nd, which scatter phonons and hold heat in a real crystal, are left out.", "The heat capacity and the diffusivity too are the vibrations' alone.", "Wavevectors q are in the reciprocal axes of the conventional cell.", "Our tests of these vibrations against measurement had no crystal with a partly filled 4f shell in the core.", "The remaining notes are on the crystal's structure and ground state.", "Nd is calculated as trivalent, with its 4f electrons held in the core, so their moment and levels are left out. Its PAW file is pslibrary's, regenerated with an added f projector that was set by agreement with VASP.", "r²SCAN can choose the wrong magnetic order, or give one to a crystal that really has none."], "caution": "Some of these results are doubtful; see the notes after them.", "values": {"conductivity_W_per_m_K": 1.7, "conductivity_by_axis_W_per_m_K": {"a": 1.7, "b": 1.9, "c": 1.6}, "principal_conductivities_W_per_m_K": [1.6, 1.8, 1.9], "isotopically_pure_conductivity_W_per_m_K": 1.7, "conductivity_in_100_nm_grains_W_per_m_K": 1.5, "conductivity_by_axis_within_one_100_nm_grain_W_per_m_K": {"a": 1.4, "b": 1.6, "c": 1.4}, "frequency_below_which_heat_is_carried_in_100_nm_grains_cm-1": {"50%": 56, "90%": 271}, "percent_of_heat_by_the_lowest_three_branches_in_100_nm_grains": 73, "lattice_thermal_diffusivity_mm2_per_s": 0.58, "isochoric_heat_capacity_MJ_per_m3_K": 3.02, "heat_carriers": {"median_free_path_nm": 18, "median_speed_km_per_s": 2.8, "median_lifetime_ps": 5.0, "percent_of_heat_capacity_that_carries_half_the_heat": 0.34}, "frequency_below_which_heat_is_carried_cm-1": {"50%": 48, "90%": 188}, "percent_of_heat_by_frequency_cm-1": {"0 to 50": 53, "50 to 100": 30, "100 to 150": 5, "150 to 200": 3, "200 to 250": 1, "250 to 300": 1, "300 to 350": 1, "350 to 400": 1, "400 to 450": 1, "over 450": 4}, "percent_of_heat_by_branch": {"1": 23, "2": 28, "3": 28, "4": 2, "5": 1, "6": 1, "7 to 60": 17}, "modes_that_carry_the_most_heat": [{"branch": 3, "at": "q = (0, 1/7, 0)", "equivalent_wavevectors": 2, "frequency_cm-1": 45, "speed_km_per_s": 5.2, "lifetime_ps": 14, "percent_of_heat": 6.1}, {"branch": 3, "at": "q = (1/9, 0, −1/5)", "equivalent_wavevectors": 2, "frequency_cm-1": 41, "speed_km_per_s": 5.1, "lifetime_ps": 11, "percent_of_heat": 3.9}, {"branch": 3, "at": "q = (1/9, 1/7, −1/5)", "equivalent_wavevectors": 4, "frequency_cm-1": 63, "speed_km_per_s": 5.1, "lifetime_ps": 5.3, "percent_of_heat": 3.6}, {"branch": 3, "at": "q = (1/9, 0, 0)", "equivalent_wavevectors": 2, "frequency_cm-1": 44, "speed_km_per_s": 5.0, "lifetime_ps": 9.0, "percent_of_heat": 3.3}, {"branch": 3, "at": "q = (0, 1/7, 1/5)", "equivalent_wavevectors": 4, "frequency_cm-1": 64, "speed_km_per_s": 4.7, "lifetime_ps": 5.0, "percent_of_heat": 2.9}, {"branch": 2, "at": "q = (0, 1/7, 0)", "equivalent_wavevectors": 2, "frequency_cm-1": 27, "speed_km_per_s": 3.3, "lifetime_ps": 16, "percent_of_heat": 2.8}, {"branch": 2, "at": "q = (1/9, 0, 0)", "equivalent_wavevectors": 2, "frequency_cm-1": 26, "speed_km_per_s": 3.1, "lifetime_ps": 19, "percent_of_heat": 2.6}, {"branch": 3, "at": "q = (1/9, 1/7, 0)", "equivalent_wavevectors": 4, "frequency_cm-1": 62, "speed_km_per_s": 4.7, "lifetime_ps": 4.3, "percent_of_heat": 2.4}], "heat_capacity_weighted_anharmonic_linewidth_percent_of_frequency": 6.6, "cubic_forces_at_classical_thermal_displacements_percent_of_harmonic": 22, "four_phonon_percent_of_heat_carrying_phonons_scattering": 14, "tunnelling_percent_of_conductivity": 28}, "structure": {"cell": {"a": 5.501, "b": 5.923, "c": 9.564, "beta": 124.15}, "sites": [["Na", "2a", 0, 0, 0], ["Nd", "4e", 0.2266, 0.0725, 0.7472], ["Ru", "2d", 0.5, 0, 0.5], ["O", "4e", 0.1579, 0.1733, 0.4493], ["O", "4e", 0.2689, 0.7193, 0.4342], ["O", "4e", 0.3844, 0.0463, 0.2686]], "relaxed_in": "r²SCAN", "starting_structure": "a measured one from the Crystallography Open Database"}, "ground_state": {"method": "r²SCAN", "program": "our DFT code", "energy_above_hull_meV_per_atom": 0, "magnetic_order_without_4f_moments": "antiferromagnetic"}, "notes_on_the_results": {"notes": ["The direction of the lowest principal value lies 8° from c.", "The conductivity would be 13% higher without four-phonon scattering, and unchanged in the relaxation-time approximation.", "Our own correction for the longest sound waves, which phono3py's mesh samples poorly, gives 14% of the conductivity.", "The grains' walls are taken to scatter every phonon. The conductivity in grains includes 0.50 W/(m K) of tunnelling, which was calculated again with the walls' scattering added to the modes' widths. The values by axis within one grain include tunnelling.", "Tunnelling isn't calculated again for the mean values without four-phonon scattering and with one isotope of each element, but is held at 0.50 W/(m K).", "By the fitted force constants, the lowest optical mode at Γ is 76 cm⁻¹, with 68% of its kinetic energy on Nd, 17% on Ru and 14% on O; and the lowest mode of the waves that double the cell, at q = (0, 0, 1/2), is 58 cm⁻¹, moving the atoms mostly along a, with 61% of its kinetic energy on Nd, 18% on Ru and 18% on O. A mode can be low because its atoms are heavy, so these shares needn't show which atom is held most loosely.", "At 600 K its phonons are strongly damped. Heat then also shifts their frequencies, which is left out, and can change the value by a third or more.", "A separate calculation of its harmonic spectrum, by frozen waves, found no imaginary mode at its own wavevectors.", "The remaining notes are on the crystal's structure and ground state.", "Without a U, the gap in r²SCAN of a compound with moments on an open d shell can be several times too narrow.", "The ground state leaves out spin–orbit coupling, which is strong on Ru, and can change or remove the moments, and with them the order and any gap."]}, "run_times": {"this_property": ["Drawing of randomly displaced supercells: 2 s on 4 vCPUs (AMD EPYC).", "Our DFT code, r²SCAN single point, 74 runs (spin-polarised): from 11 s (60 atoms, 2×2×2 k-mesh) to 79 s (100 atoms, 12 k-points) on 16 vCPUs, summing to 45 min.", "Our DFT code, PBEsol+U single point (20 atoms, 36 k-points, spin-polarised): 33 s on 4 vCPUs (AMD EPYC).", "Our DFT code, PBEsol+U single point (20 atoms, 160 k-points, spin-polarised): 35 s on 16 vCPUs (AMD EPYC).", "Our DFT code, PBEsol+U relaxation (20 atoms, 36 k-points, spin-polarised, 6 steps): 44 s on 16 vCPUs (AMD EPYC).", "Our DFT code, PBEsol+U single point with band energies, 2 runs (20 atoms, 160 k-points, spin-polarised): 33 s (bands at 38 k-points) and 59 s (bands at 147 k-points) on 16 vCPUs (AMD EPYC).", "Our DFT code, PBEsol+U DFPT permittivity and Born charges with their ground state (20 atoms, 60 k-points, 144-point k-mesh for the field's response in a reduced basis, spin-polarised): 4.0 min on 16 vCPUs (AMD EPYC).", "phono3py and FourPhonon, phonon Boltzmann transport with three-phonon scattering and randomly sampled four-phonon processes, after a fit of force constants to given forces (20 atoms, 315 three-phonon q-points): 5.3 min on 16 vCPUs (AMD EPYC).", "Together these used 15 vCPU-hours."]}}